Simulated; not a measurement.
{"material": "ScGa on β-Ga₂O₃(001)", "family": "contacts to zinc oxide and gallium oxide", "design": {"semiconductor": "beta-Ga2O3", "face": "(001)", "contact": "ScGa"}, "name": "ScGa on β-Ga₂O₃(001)", "semiconductor": "beta-Ga2O3", "semiconductor_face": "(001)", "contact": "ScGa", "contact_structure": "relaxed from COD 2310243", "contact_space_group": "Cmcm", "spin": "none, so any magnetic order is left out", "terminating_element": null, "segregated_element": null, "method": "Periodic cells of alternating semiconductor and contact, each with two interfaces and its own orientation of the contact, which takes the strain. The learned potential PET-MAD chose each cell's endings and arrangement. The DFT code then relaxed all but the semiconductor's middle in r²SCAN (PAW, 480 eV). A barrier joins r²SCAN's Fermi level to the bulk's HSE06 band edges through the electrostatic potential in that middle. It and the interface energy are means of the cell's two interfaces. The interface energy is against the bulk semiconductor and the strained contact, whose strain energy is the learned potential's, at the chemical potentials given, which are in the middle of any range that is left free, and against the pure element for any added atoms. That with no reservoir has each cell at the potentials that favour it least, of those that the two crystals allow. A relaxation has settled once its forces are under 0.12 eV/Å and the next step promises under 0.03 eV, or once they are under 0.35 eV/Å and two steps have gained under 0.03 eV.", "check_against_measurements": {"summary": "This method failed its comparison with measurements on such contacts. Against published electron barriers of 28 contacts on ZnO and β-Ga₂O₃, it was 0.57 eV off (root mean square), and 0.28 eV too low on average. The difference between two contacts was 0.75 eV off, which is worse than the 0.25 eV of predicting none, as it makes barriers vary with the metal far more than measured ones do. Compounds and interface energies are unchecked. That comparison came before the search was made to favour stoichiometric faces, and a rerun of most of its cases was still worse than predicting none. The calculated gaps of ZnO and β-Ga₂O₃ are only 2.50 and 4.19 eV, against a measured 3.35 (as quoted in Allen's thesis, University of Canterbury, 2008) and 4.88 (as quoted by Mock et al., Physical Review B 96, 245205, 2017), so hole barriers are probably too low. So these values are this method's, and aren't known to be a real contact's.", "properties": {}}, "notes": ["every interface is clean and at 0 K; the search lets the outer 3 to 4 Å of each crystal mix, which for a reactive metal can take up most or all of the contact, as that may be only 11 Å thick", "the search is short and can miss the lowest arrangement, and the barriers have no image lowering or band bending", "the k-mesh is shifted to leave out the zone's centre, so states at a band's very edge aren't sampled; a negative barrier means that the Fermi level lies in the band, and its size is rough", "in choosing the cells, any more or less O than a stoichiometric face has was priced at whichever end of the semiconductor's range of chemical potentials favours it least"], "caution": "Some of these results are doubtful; see the notes after them.", "electron_barrier_eV": -0.09, "hole_barrier_eV": 4.28, "hse06_band_gap_eV": 4.19, "interface_energy_J_per_m2": -1.98, "interface_energy_with_no_reservoir_J_per_m2": -0.92, "values_are": "means over the cells", "cells_without_a_result": 0, "barrier_standard_error_eV": 0.16, "barrier_standard_error_is": "from the 0.27 eV by which such a contact's cells usually scatter", "chemical_potentials_against_the_elements_eV": {"Ga": -0.7, "O": -3.01, "Sc": -0.7}, "cells": [{"contact_face": "(021)", "contact_strains_percent": [2.5, -6.4], "area_angstrom2": 74.5, "formula": "Ga88O107Sc31", "electron_barrier_eV": -0.06, "hole_barrier_eV": 4.24, "interface_energy_J_per_m2": -2.22, "rough_electron_barriers_at_the_semiconductors_upper_and_lower_faces_from_the_field_in_its_middle_eV": [-0.36, 0.25], "k_mesh": [4, 2, 1], "largest_force_eV_per_angstrom": 0.077, "relaxation_settled": true, "thickest_mixed_layer_angstrom": 0.8, "contact_atoms": 55, "contact_atoms_over_3.6_angstrom_from_the_semiconductors": 32, "structure_from_the_learned_potential": {"lattice_angstrom": [[-1.519, 6.128, 0.0], [-12.153, 0.0, 0.0], [2.092, -1.165, 38.679]], "species": ["Sc", "Sc", "Sc", "Sc", "Sc", "Sc", "Ga", "Ga", "Ga", "Ga", "Ga", "Ga", "Sc", "O", "O", "Sc", "Sc", "Sc", "Sc", "Sc", "O", "O", "O", "O", "O", "O", "O", "O", "Ga", "O", "Ga", "O", "Ga", "Ga", "O", "O", "Ga", "Ga", "Ga", "Ga", "O", "O", "O", "O", "O", "O", "O", "O", "Ga", "Ga", "Ga", "Ga", "O", "O", "O", "O", "Ga", "Ga", "Ga", "Ga", "O", "O", "O", "O", "O", "O", "O", "O", "Ga", "Ga", "Ga", "Ga", "O", "O", "O", "O", "Ga", "Ga", "Ga", "Ga", "O", "O", "O", "O", "O", "O", "O", "O", "Ga", "Ga", "Ga", "Ga", "O", "O", "O", "O", "Ga", "Ga", "Ga", "Ga", "O", "O", "O", "O", "O", "O", "O", "O", "Ga", "Ga", "Ga", "Ga", "O", "O", "O", "O", "Ga", "Ga", "Ga", "Ga", "O", "O", "O", "O", "O", "O", "O", "O", "Ga", "Ga", "Ga", "Ga", "O", "O", "O", "O", "Ga", "Ga", "Ga", "Ga", "O", "O", "O", "O", "O", "O", "O", "O", "Ga", "Ga", "Ga", "Ga", "O", "O", "O", "O", "Ga", "Ga", "Ga", "Ga", "O", "O", "O", "O", "O", "O", "O", "O", "Ga", "Ga", "Ga", "Ga", "O", "O", "Ga", "Ga", "O", "Ga", "Ga", "O", "O", "O", "O", "O", "O", "O", "O", "O", "Sc", "Sc", "Sc", "Sc", "Sc", "Sc", "Sc", "O", "Ga", "Ga", "Ga", "Ga", "Ga", "Ga", "Sc", "Sc", "Sc", "Sc", "Sc", "Sc", "Ga", "Ga", "Ga", "Ga", "Ga", "Ga", "Sc", "Sc", "Sc", "Sc", "Sc", "Sc", "Ga", "Ga", "Ga", "Ga", "Ga", "Ga"], "cartesian_positions_angstrom": [[-8.507, 1.897, -16.478], [-12.513, 2.016, -16.401], [-4.649, 1.92, -16.356], [-4.487, 5.168, -16.352], [-8.4, 5.221, -16.341], [-12.46, 5.198, -16.203], [-10.338, 3.595, -15.092], [-2.506, 3.712, -14.918], [-6.649, 3.46, -14.975], [-2.47, 1.217, -14.797], [-8.949, 0.077, -14.466], [-6.429, 0.941, -14.185], [-12.373, 3.222, -13.156], [-2.901, 0.372, -13.007], [-12.04, 1.269, -12.826], [-5.906, 4.989, -12.62], [-2.559, 5.745, -12.494], [-4.149, 1.862, -12.439], [-9.231, 4.97, -12.373], [-10.154, 1.321, -12.212], [-10.598, 3.464, -11.925], [-1.489, 4.054, -11.882], [-4.519, 3.79, -11.848], [-7.537, 4.053, -11.853], [-4.548, 0.24, -10.946], [-7.69, -0.017, -10.751], [-10.585, 0.149, -10.691], [-1.486, 0.024, -10.62], [-1.536, 3.4, -10.157], [-3.057, 2.315, -10.164], [-7.584, 3.306, -10.163], [-9.119, 2.276, -10.097], [-10.675, 3.309, -10.024], [-4.583, 3.359, -10.016], [-6.077, 2.28, -10.021], [-12.209, 2.335, -9.895], [-6.081, 0.369, -9.669], [-3.028, 0.437, -9.557], [-12.144, 0.427, -9.482], [-9.103, 0.389, -9.455], [-7.571, 4.667, -8.904], [-4.595, 4.708, -8.832], [-1.51, 4.669, -8.817], [-10.64, 4.647, -8.804], [-4.555, 0.627, -8.229], [-7.587, 0.598, -8.168], [-1.539, 0.621, -8.118], [-10.627, 0.615, -8.115], [-6.082, 4.859, -7.418], [-9.103, 4.846, -7.401], [-3.039, 4.872, -7.385], [-12.161, 4.836, -7.375], [-3.052, 2.929, -7.256], [-9.105, 2.913, -7.24], [-6.076, 2.924, -7.225], [-12.149, 2.926, -7.15], [-4.562, 1.932, -6.836], [-7.584, 1.933, -6.823], [-1.532, 1.96, -6.803], [-10.627, 1.952, -6.785], [-1.524, 5.21, -6.269], [-10.623, 5.2, -6.278], [-7.59, 5.204, -6.292], [-4.57, 5.205, -6.28], [-10.628, 1.477, -5.044], [-7.595, 1.488, -5.065], [-4.558, 1.489, -5.075], [-1.527, 1.492, -5.053], [-1.519, 4.751, -4.484], [-10.634, 4.751, -4.484], [-7.596, 4.751, -4.484], [-4.557, 4.751, -4.484], [-12.153, 3.757, -4.196], [-9.115, 3.757, -4.196], [-6.076, 3.757, -4.196], [-3.038, 3.757, -4.196], [-12.153, 1.848, -3.866], [-9.115, 1.848, -3.866], [-6.076, 1.848, -3.866], [-3.038, 1.848, -3.866], [-1.519, 6.085, -3.178], [-10.634, 6.085, -3.178], [-7.596, 6.085, -3.178], [-4.557, 6.085, -3.178], [-10.634, 2.013, -2.462], [-7.596, 2.013, -2.462], [-4.557, 2.013, -2.462], [-1.519, 2.013, -2.462], [-10.634, 0.123, -1.775], [-7.596, 0.123, -1.775], [-4.557, 0.123, -1.775], [-1.519, 0.123, -1.775], [-12.153, 4.341, -1.445], [-9.115, 4.341, -1.445], [-6.076, 4.341, -1.445], [-3.038, 4.341, -1.445], [-10.634, 3.348, -1.156], [-7.596, 3.348, -1.156], [-4.557, 3.348, -1.156], [-1.519, 3.348, -1.156], [-12.153, 0.476, -0.616], [-9.115, 0.476, -0.616], [-6.076, 0.476, -0.616], [-3.038, 0.476, -0.616], [-10.634, 2.88, 0.616], [-7.596, 2.88, 0.616], [-4.557, 2.88, 0.616], [-1.519, 2.88, 0.616], [-12.153, 0.008, 1.156], [-9.115, 0.008, 1.156], [-6.076, 0.008, 1.156], [-3.038, 0.008, 1.156], [-12.153, 5.143, 1.445], [-9.115, 5.143, 1.445], [-6.076, 5.143, 1.445], [-3.038, 5.143, 1.445], [-12.153, 3.233, 1.775], [-9.115, 3.233, 1.775], [-6.076, 3.233, 1.775], [-3.038, 3.233, 1.775], [-12.153, 1.343, 2.462], [-9.115, 1.343, 2.462], [-6.076, 1.343, 2.462], [-3.038, 1.343, 2.462], [-10.634, 3.399, 3.178], [-7.596, 3.399, 3.178], [-4.557, 3.399, 3.178], [-1.519, 3.399, 3.178], [-10.634, 1.509, 3.866], [-7.596, 1.509, 3.866], [-4.557, 1.509, 3.866], [-1.519, 1.509, 3.866], [-12.153, 5.727, 4.196], [-9.115, 5.727, 4.196], [-6.076, 5.727, 4.196], [-3.038, 5.727, 4.196], [-10.634, 4.734, 4.484], [-7.596, 4.734, 4.484], [-4.557, 4.734, 4.484], [-1.519, 4.734, 4.484], [-12.151, 1.865, 5.08], [-9.118, 1.875, 5.072], [-6.076, 1.867, 5.055], [-3.037, 1.854, 5.07], [-10.635, 4.268, 6.295], [-7.604, 4.282, 6.283], [-4.556, 4.294, 6.273], [-1.511, 4.265, 6.274], [-6.082, 1.405, 6.801], [-3.035, 1.392, 6.818], [-9.118, 1.43, 6.828], [-12.142, 1.434, 6.841], [-7.608, 0.423, 7.2], [-10.628, 0.429, 7.239], [-1.502, 0.436, 7.259], [-4.566, 0.43, 7.246], [-3.037, 4.623, 7.369], [-6.082, 4.624, 7.389], [-12.149, 4.613, 7.397], [-9.115, 4.626, 7.41], [-6.062, 2.754, 8.107], [-3.035, 2.74, 8.143], [-9.123, 2.754, 8.203], [-12.158, 2.744, 8.23], [-1.494, 4.797, 8.798], [-4.553, 4.843, 8.811], [-7.617, 4.816, 8.858], [-10.643, 4.785, 8.91], [-4.541, 2.961, 9.479], [-7.632, 2.952, 9.542], [-1.521, 2.982, 9.577], [-10.633, 2.987, 9.698], [-7.571, 1.057, 9.92], [-10.662, 1.073, 10.006], [-0.022, 0.043, 9.954], [-9.105, 0.091, 10.023], [-1.522, 1.102, 10.123], [-6.05, 0.065, 10.06], [-4.541, 6.147, 10.082], [-4.513, 1.102, 10.121], [-6.086, 3.197, 10.626], [-3.044, 3.395, 10.674], [-12.181, 3.245, 10.944], [-9.093, 3.154, 10.937], [-1.64, 5.698, 11.777], [-7.386, 5.66, 11.839], [-4.725, 5.57, 11.862], [-10.563, 5.904, 11.869], [-6.099, 4.02, 12.363], [-3.13, 4.337, 12.43], [-12.156, 4.732, 12.565], [-9.016, 1.865, 12.657], [-4.503, 0.982, 12.744], [-0.34, 1.576, 12.499], [-8.994, 5.062, 12.959], [-4.528, 2.956, 13.141], [-1.576, 3.144, 14.244], [-10.9, 3.092, 14.325], [-7.511, 3.464, 14.52], [-6.843, 1.023, 14.707], [-10.709, 0.594, 14.736], [-2.437, 0.722, 14.734], [-4.496, 2.704, 15.393], [-6.277, 5.523, 15.912], [-2.145, 5.128, 16.074], [-10.218, 5.176, 16.023], [-8.945, 2.282, 16.414], [-12.592, 2.248, 16.462], [-10.742, 0.596, 17.381], [-2.696, 0.883, 17.288], [-6.727, 0.877, 17.272], [-12.333, 4.429, 18.075], [-4.325, 4.499, 17.78], [-8.272, 4.54, 17.914], [-10.43, 2.907, 19.317], [-2.336, 2.985, 19.204], [-6.361, 2.954, 19.13], [-0.699, 0.154, 19.269], [-4.728, 0.129, 19.189], [-8.714, 0.135, 19.259], [-12.36, 4.769, 20.569], [-4.301, 4.713, 20.387], [-8.306, 4.717, 20.448], [-12.521, 2.3, 21.184], [-4.408, 2.288, 21.04], [-8.386, 2.319, 21.074]]}, "structure_relaxed_in_r2scan": {"lattice_angstrom": [[-1.519, 6.128, 0.0], [-12.153, 0.0, 0.0], [2.039, -1.134, 38.697]], "species": ["Sc", "Sc", "Sc", "Sc", "Sc", "Sc", "Ga", "Ga", "Ga", "Ga", "Ga", "Ga", "Sc", "O", "O", "Sc", "Sc", "Sc", "Sc", "Sc", "O", "O", "O", "O", "O", "O", "O", "O", "Ga", "O", "Ga", "O", "Ga", "Ga", "O", "O", "Ga", "Ga", "Ga", "Ga", "O", "O", "O", "O", "O", "O", "O", "O", "Ga", "Ga", "Ga", "Ga", "O", "O", "O", "O", "Ga", "Ga", "Ga", "Ga", "O", "O", "O", "O", "O", "O", "O", "O", "Ga", "Ga", "Ga", "Ga", "O", "O", "O", "O", "Ga", "Ga", "Ga", "Ga", "O", "O", "O", "O", "O", "O", "O", "O", "Ga", "Ga", "Ga", "Ga", "O", "O", "O", "O", "Ga", "Ga", "Ga", "Ga", "O", "O", "O", "O", "O", "O", "O", "O", "Ga", "Ga", "Ga", "Ga", "O", "O", "O", "O", "Ga", "Ga", "Ga", "Ga", "O", "O", "O", "O", "O", "O", "O", "O", "Ga", "Ga", "Ga", "Ga", "O", "O", "O", "O", "Ga", "Ga", "Ga", "Ga", "O", "O", "O", "O", "O", "O", "O", "O", "Ga", "Ga", "Ga", "Ga", "O", "O", "O", "O", "Ga", "Ga", "Ga", "Ga", "O", "O", "O", "O", "O", "O", "O", "O", "Ga", "Ga", "Ga", "Ga", "O", "O", "Ga", "Ga", "O", "Ga", "Ga", "O", "O", "O", "O", "O", "O", "O", "O", "O", "Sc", "Sc", "Sc", "Sc", "Sc", "Sc", "Sc", "O", "Ga", "Ga", "Ga", "Ga", "Ga", "Ga", "Sc", "Sc", "Sc", "Sc", "Sc", "Sc", "Ga", "Ga", "Ga", "Ga", "Ga", "Ga", "Sc", "Sc", "Sc", "Sc", "Sc", "Sc", "Ga", "Ga", "Ga", "Ga", "Ga", "Ga"], "cartesian_positions_angstrom": [[-8.413, 1.855, -16.381], [-12.412, 1.943, -16.37], [-4.56, 1.801, -16.51], [-4.402, 5.044, -16.339], [-8.364, 5.135, -16.264], [-12.395, 5.139, -16.271], [-10.323, 3.46, -15.009], [-2.376, 3.615, -15.001], [-6.406, 3.476, -14.938], [-2.411, 1.104, -14.86], [-8.996, -0.016, -14.479], [-6.432, 0.898, -14.237], [-12.428, 3.247, -13.138], [-3.015, 0.653, -12.964], [-12.142, 1.262, -12.788], [-5.997, 5.305, -12.562], [-2.724, 5.744, -12.499], [-4.21, 2.377, -13.181], [-9.25, 4.959, -12.378], [-10.252, 1.323, -12.325], [-10.623, 3.471, -11.881], [-1.527, 4.095, -11.833], [-4.495, 3.994, -11.922], [-7.544, 4.104, -11.84], [-4.56, 0.073, -10.714], [-7.679, -0.024, -10.712], [-10.589, 0.222, -10.68], [-1.506, 0.052, -10.597], [-1.549, 3.395, -10.141], [-3.055, 2.354, -9.988], [-7.564, 3.349, -10.172], [-9.086, 2.318, -10.002], [-10.664, 3.293, -10.012], [-4.564, 3.383, -10.15], [-6.066, 2.318, -9.992], [-12.213, 2.351, -9.831], [-6.092, 0.395, -9.642], [-3.06, 0.448, -9.567], [-12.149, 0.435, -9.513], [-9.101, 0.412, -9.486], [-7.606, 4.657, -8.826], [-4.575, 4.668, -8.818], [-1.5, 4.684, -8.792], [-10.651, 4.654, -8.786], [-4.56, 0.616, -8.133], [-7.598, 0.607, -8.137], [-1.532, 0.615, -8.084], [-10.624, 0.619, -8.091], [-6.079, 4.864, -7.439], [-9.099, 4.85, -7.416], [-3.049, 4.87, -7.417], [-12.165, 4.852, -7.392], [-3.04, 2.948, -7.123], [-9.116, 2.926, -7.138], [-6.08, 2.936, -7.13], [-12.152, 2.942, -7.069], [-4.558, 1.944, -6.825], [-7.59, 1.94, -6.82], [-1.527, 1.95, -6.802], [-10.636, 1.946, -6.785], [-1.525, 5.22, -6.248], [-10.624, 5.209, -6.257], [-7.594, 5.208, -6.261], [-4.568, 5.204, -6.257], [-10.63, 1.488, -5.015], [-7.597, 1.499, -5.034], [-4.559, 1.504, -5.034], [-1.521, 1.498, -5.02], [-1.519, 4.751, -4.484], [-10.634, 4.751, -4.484], [-7.596, 4.751, -4.484], [-4.557, 4.751, -4.484], [-12.153, 3.757, -4.196], [-9.115, 3.757, -4.196], [-6.076, 3.757, -4.196], [-3.038, 3.757, -4.196], [-12.153, 1.848, -3.866], [-9.115, 1.848, -3.866], [-6.076, 1.848, -3.866], [-3.038, 1.848, -3.866], [-1.519, 6.085, -3.178], [-10.634, 6.085, -3.178], [-7.596, 6.085, -3.178], [-4.557, 6.085, -3.178], [-10.634, 2.013, -2.462], [-7.596, 2.013, -2.462], [-4.557, 2.013, -2.462], [-1.519, 2.013, -2.462], [-10.634, 0.123, -1.775], [-7.596, 0.123, -1.775], [-4.557, 0.123, -1.775], [-1.519, 0.123, -1.775], [-12.153, 4.341, -1.445], [-9.115, 4.341, -1.445], [-6.076, 4.341, -1.445], [-3.038, 4.341, -1.445], [-10.634, 3.348, -1.156], [-7.596, 3.348, -1.156], [-4.557, 3.348, -1.156], [-1.519, 3.348, -1.156], [-12.153, 0.476, -0.616], [-9.115, 0.476, -0.616], [-6.076, 0.476, -0.616], [-3.038, 0.476, -0.616], [-10.634, 2.88, 0.616], [-7.596, 2.88, 0.616], [-4.557, 2.88, 0.616], [-1.519, 2.88, 0.616], [-12.153, 0.008, 1.156], [-9.115, 0.008, 1.156], [-6.076, 0.008, 1.156], [-3.038, 0.008, 1.156], [-12.153, 5.143, 1.445], [-9.115, 5.143, 1.445], [-6.076, 5.143, 1.445], [-3.038, 5.143, 1.445], [-12.153, 3.233, 1.775], [-9.115, 3.233, 1.775], [-6.076, 3.233, 1.775], [-3.038, 3.233, 1.775], [-12.153, 1.343, 2.462], [-9.115, 1.343, 2.462], [-6.076, 1.343, 2.462], [-3.038, 1.343, 2.462], [-10.634, 3.399, 3.178], [-7.596, 3.399, 3.178], [-4.557, 3.399, 3.178], [-1.519, 3.399, 3.178], [-10.634, 1.509, 3.866], [-7.596, 1.509, 3.866], [-4.557, 1.509, 3.866], [-1.519, 1.509, 3.866], [-12.153, 5.727, 4.196], [-9.115, 5.727, 4.196], [-6.076, 5.727, 4.196], [-3.038, 5.727, 4.196], [-10.634, 4.734, 4.484], [-7.596, 4.734, 4.484], [-4.557, 4.734, 4.484], [-1.519, 4.734, 4.484], [-12.152, 1.852, 5.052], [-9.117, 1.861, 5.041], [-6.077, 1.856, 5.027], [-3.038, 1.847, 5.041], [-10.638, 4.264, 6.275], [-7.604, 4.276, 6.26], [-4.556, 4.285, 6.251], [-1.514, 4.263, 6.256], [-6.087, 1.402, 6.798], [-3.038, 1.399, 6.817], [-9.119, 1.426, 6.824], [-12.144, 1.435, 6.842], [-7.61, 0.404, 7.122], [-10.63, 0.416, 7.171], [-1.507, 0.426, 7.185], [-4.567, 0.416, 7.163], [-3.041, 4.614, 7.379], [-6.083, 4.613, 7.394], [-12.152, 4.599, 7.41], [-9.116, 4.611, 7.416], [-6.06, 2.754, 8.072], [-3.046, 2.746, 8.117], [-9.116, 2.753, 8.16], [-12.173, 2.746, 8.203], [-1.507, 4.804, 8.786], [-4.567, 4.842, 8.788], [-7.617, 4.808, 8.831], [-10.65, 4.779, 8.889], [-4.547, 2.952, 9.485], [-7.654, 2.938, 9.549], [-1.528, 2.989, 9.616], [-10.651, 2.988, 9.738], [-7.576, 1.033, 9.841], [-10.677, 1.061, 9.957], [-0.041, 0.042, 9.968], [-9.116, 0.089, 10.024], [-1.548, 1.092, 10.061], [-6.059, 0.056, 10.063], [-4.563, 6.141, 10.09], [-4.529, 1.087, 10.033], [-6.098, 3.171, 10.6], [-3.069, 3.41, 10.66], [-12.196, 3.239, 10.925], [-9.097, 3.106, 10.892], [-1.653, 5.715, 11.772], [-7.407, 5.615, 11.806], [-4.757, 5.542, 11.832], [-10.548, 5.9, 11.846], [-6.109, 3.971, 12.362], [-3.146, 4.355, 12.461], [-12.166, 4.804, 12.644], [-9.016, 1.84, 12.702], [-4.517, 0.933, 12.832], [-0.287, 1.598, 12.542], [-8.993, 5.079, 12.976], [-4.511, 2.948, 13.156], [-1.582, 3.175, 14.265], [-10.868, 3.158, 14.384], [-7.509, 3.51, 14.542], [-6.82, 1.023, 14.718], [-10.717, 0.63, 14.731], [-2.418, 0.712, 14.724], [-4.48, 2.726, 15.361], [-6.255, 5.516, 15.941], [-2.136, 5.153, 16.117], [-10.209, 5.207, 16.09], [-8.913, 2.286, 16.43], [-12.592, 2.24, 16.475], [-10.729, 0.627, 17.454], [-2.71, 0.895, 17.309], [-6.708, 0.869, 17.335], [-12.315, 4.426, 18.076], [-4.298, 4.49, 17.775], [-8.241, 4.53, 17.94], [-10.364, 2.923, 19.289], [-2.307, 2.977, 19.206], [-6.368, 2.947, 19.174], [-0.712, 0.117, 19.257], [-4.723, 0.111, 19.216], [-8.696, 0.116, 19.308], [-12.364, 4.756, 20.583], [-4.298, 4.653, 20.384], [-8.28, 4.729, 20.507], [-12.461, 2.254, 21.147], [-4.403, 2.266, 21.088], [-8.343, 2.283, 21.124]]}}, {"contact_face": "(021)", "contact_strains_percent": [1.9, -5.8], "area_angstrom2": 74.5, "formula": "Ga88O108Sc30", "electron_barrier_eV": -0.09, "hole_barrier_eV": 4.27, "interface_energy_J_per_m2": -1.9, "rough_electron_barriers_at_the_semiconductors_upper_and_lower_faces_from_the_field_in_its_middle_eV": [0.05, -0.22], "k_mesh": [4, 2, 1], "largest_force_eV_per_angstrom": 0.073, "relaxation_settled": true, "thickest_mixed_layer_angstrom": 1.3, "contact_atoms": 54, "contact_atoms_over_3.6_angstrom_from_the_semiconductors": 26, "structure_from_the_learned_potential": {"lattice_angstrom": [[-1.519, 6.128, 0.0], [-12.153, 0.0, 0.0], [-0.546, 0.817, 38.257]], "species": ["Sc", "Sc", "Sc", "Sc", "Sc", "Sc", "Ga", "Ga", "Ga", "Ga", "Ga", "Ga", "O", "Sc", "O", "Sc", "Sc", "Sc", "Sc", "Sc", "O", "O", "O", "O", "O", "O", "O", "O", "O", "Ga", "Ga", "Ga", "Ga", "O", "O", "O", "Ga", "Ga", "Ga", "Ga", "O", "O", "O", "O", "O", "O", "O", "O", "Ga", "Ga", "Ga", "Ga", "O", "O", "O", "O", "Ga", "Ga", "Ga", "Ga", "O", "O", "O", "O", "O", "O", "O", "O", "Ga", "Ga", "Ga", "Ga", "O", "O", "O", "O", "Ga", "Ga", "Ga", "Ga", "O", "O", "O", "O", "O", "O", "O", "O", "Ga", "Ga", "Ga", "Ga", "O", "O", "O", "O", "Ga", "Ga", "Ga", "Ga", "O", "O", "O", "O", "O", "O", "O", "O", "Ga", "Ga", "Ga", "Ga", "O", "O", "O", "O", "Ga", "Ga", "Ga", "Ga", "O", "O", "O", "O", "O", "O", "O", "O", "Ga", "Ga", "Ga", "Ga", "O", "O", "O", "O", "Ga", "Ga", "Ga", "Ga", "O", "O", "O", "O", "O", "O", "O", "O", "Ga", "Ga", "Ga", "Ga", "O", "O", "O", "O", "Ga", "Ga", "Ga", "Ga", "O", "O", "O", "O", "O", "O", "O", "O", "Ga", "Ga", "Ga", "Ga", "O", "O", "Ga", "O", "Ga", "O", "Ga", "Ga", "O", "O", "O", "O", "O", "O", "O", "O", "Sc", "Sc", "Sc", "Sc", "Sc", "O", "Sc", "O", "Ga", "Ga", "Ga", "Ga", "Ga", "Ga", "Sc", "Sc", "Sc", "Sc", "Sc", "Sc", "Ga", "Ga", "Ga", "Ga", "Ga", "Ga", "Sc", "Sc", "Sc", "Sc", "Sc", "Sc", "Ga", "Ga", "Ga", "Ga", "Ga", "Ga"], "cartesian_positions_angstrom": [[-8.401, 0.982, -16.204], [-13.093, 5.256, -16.275], [-5.024, 2.99, -16.056], [-10.144, 3.901, -16.085], [-1.414, 1.73, -15.698], [-6.893, 5.744, -15.626], [-10.848, 1.584, -14.821], [-7.854, 3.178, -14.664], [-4.414, 5.605, -14.546], [-2.734, 3.991, -14.977], [-11.269, 5.65, -14.286], [-6.016, 1.748, -13.915], [-7.611, 5.992, -13.491], [-12.29, 3.392, -13.158], [-1.36, 1.743, -13.215], [-9.212, 4.996, -12.637], [-6.128, 5.026, -12.378], [-2.063, 6.097, -12.487], [-3.212, 2.613, -12.741], [-9.623, 1.36, -12.139], [-10.573, 3.367, -11.972], [-1.713, 4.025, -11.925], [-4.65, 3.758, -11.818], [-7.721, 3.971, -11.694], [-8.209, 0.142, -11.103], [-11.058, 0.426, -11.106], [-4.592, 0.078, -10.73], [-1.567, 0.091, -10.753], [-3.093, 2.305, -10.139], [-1.647, 3.465, -10.148], [-10.761, 3.318, -10.12], [-4.662, 3.286, -10.059], [-7.671, 3.27, -10.032], [-9.224, 2.262, -9.975], [-12.324, 2.432, -9.863], [-6.172, 2.237, -9.894], [-5.967, 0.415, -9.439], [-3.037, 0.391, -9.607], [-12.256, 0.517, -9.551], [-9.109, 0.405, -9.43], [-7.672, 4.683, -8.843], [-10.69, 4.679, -8.894], [-4.606, 4.657, -8.832], [-1.545, 4.758, -8.858], [-4.539, 0.616, -8.124], [-7.589, 0.598, -8.2], [-10.651, 0.627, -8.217], [-1.572, 0.628, -8.148], [-6.056, 4.849, -7.376], [-9.109, 4.821, -7.387], [-3.046, 4.883, -7.412], [-12.186, 4.841, -7.418], [-3.04, 2.948, -7.248], [-9.114, 2.897, -7.235], [-6.084, 2.922, -7.191], [-12.156, 2.932, -7.169], [-4.543, 1.97, -6.797], [-7.591, 1.933, -6.804], [-1.535, 1.958, -6.814], [-10.647, 1.936, -6.816], [-1.523, 5.222, -6.284], [-10.637, 5.198, -6.307], [-7.596, 5.202, -6.284], [-4.552, 5.205, -6.271], [-10.629, 1.476, -5.068], [-7.598, 1.468, -5.064], [-4.557, 1.485, -5.06], [-1.526, 1.492, -5.064], [-1.519, 4.751, -4.484], [-10.634, 4.751, -4.484], [-7.596, 4.751, -4.484], [-4.557, 4.751, -4.484], [-12.153, 3.757, -4.196], [-9.115, 3.757, -4.196], [-6.076, 3.757, -4.196], [-3.038, 3.757, -4.196], [-12.153, 1.848, -3.866], [-9.115, 1.848, -3.866], [-6.076, 1.848, -3.866], [-3.038, 1.848, -3.866], [-1.519, 6.085, -3.178], [-10.634, 6.085, -3.178], [-7.596, 6.085, -3.178], [-4.557, 6.085, -3.178], [-10.634, 2.013, -2.462], [-7.596, 2.013, -2.462], [-4.557, 2.013, -2.462], [-1.519, 2.013, -2.462], [-10.634, 0.123, -1.775], [-7.596, 0.123, -1.775], [-4.557, 0.123, -1.775], [-1.519, 0.123, -1.775], [-12.153, 4.341, -1.445], [-9.115, 4.341, -1.445], [-6.076, 4.341, -1.445], [-3.038, 4.341, -1.445], [-10.634, 3.348, -1.156], [-7.596, 3.348, -1.156], [-4.557, 3.348, -1.156], [-1.519, 3.348, -1.156], [-12.153, 0.476, -0.616], [-9.115, 0.476, -0.616], [-6.076, 0.476, -0.616], [-3.038, 0.476, -0.616], [-10.634, 2.88, 0.616], [-7.596, 2.88, 0.616], [-4.557, 2.88, 0.616], [-1.519, 2.88, 0.616], [-12.153, 0.008, 1.156], [-9.115, 0.008, 1.156], [-6.076, 0.008, 1.156], [-3.038, 0.008, 1.156], [-12.153, 5.143, 1.445], [-9.115, 5.143, 1.445], [-6.076, 5.143, 1.445], [-3.038, 5.143, 1.445], [-12.153, 3.233, 1.775], [-9.115, 3.233, 1.775], [-6.076, 3.233, 1.775], [-3.038, 3.233, 1.775], [-12.153, 1.343, 2.462], [-9.115, 1.343, 2.462], [-6.076, 1.343, 2.462], [-3.038, 1.343, 2.462], [-10.634, 3.399, 3.178], [-7.596, 3.399, 3.178], [-4.557, 3.399, 3.178], [-1.519, 3.399, 3.178], [-10.634, 1.509, 3.866], [-7.596, 1.509, 3.866], [-4.557, 1.509, 3.866], [-1.519, 1.509, 3.866], [-12.153, 5.727, 4.196], [-9.115, 5.727, 4.196], [-6.076, 5.727, 4.196], [-3.038, 5.727, 4.196], [-10.634, 4.734, 4.484], [-7.596, 4.734, 4.484], [-4.557, 4.734, 4.484], [-1.519, 4.734, 4.484], [-12.15, 1.868, 5.066], [-9.127, 1.88, 5.055], [-6.068, 1.874, 5.045], [-3.036, 1.87, 5.092], [-10.628, 4.279, 6.281], [-7.604, 4.249, 6.254], [-4.546, 4.28, 6.291], [-1.535, 4.292, 6.3], [-9.125, 1.403, 6.793], [-6.055, 1.406, 6.789], [-12.154, 1.385, 6.806], [-3.04, 1.448, 6.863], [-7.596, 0.441, 7.131], [-1.524, 0.438, 7.234], [-10.633, 0.417, 7.239], [-4.546, 0.427, 7.239], [-12.146, 4.624, 7.38], [-6.09, 4.617, 7.373], [-9.107, 4.662, 7.377], [-3.056, 4.628, 7.446], [-6.064, 2.748, 8.097], [-12.119, 2.756, 8.126], [-9.151, 2.714, 8.174], [-3.044, 2.747, 8.296], [-7.653, 4.777, 8.742], [-10.613, 4.802, 8.86], [-4.548, 4.836, 8.884], [-1.557, 4.775, 8.898], [-7.609, 2.843, 9.396], [-1.37, 2.931, 9.496], [-10.595, 2.968, 9.55], [-4.669, 3.028, 9.664], [-7.607, 0.966, 9.846], [-1.539, 1.112, 9.962], [-3.096, 0.124, 10.043], [-10.744, 1.047, 10.057], [-9.164, 0.047, 10.068], [-4.676, 1.089, 10.081], [-7.632, 6.048, 10.059], [-1.619, 6.115, 10.156], [-6.287, 3.376, 10.609], [-12.06, 3.317, 10.77], [-9.146, 2.888, 10.966], [-3.559, 3.179, 11.283], [-7.799, 5.289, 11.697], [-1.61, 5.39, 11.832], [-4.7, 5.994, 11.861], [-10.869, 5.997, 11.93], [-10.367, 1.758, 12.293], [-7.388, 3.385, 12.316], [-4.285, 1.563, 12.431], [-12.131, 4.391, 12.61], [-3.398, 4.741, 12.641], [-6.271, 1.689, 12.687], [-7.484, 0.119, 12.934], [-11.878, 2.492, 13.439], [-1.496, 1.697, 14.008], [-9.635, 4.023, 14.305], [-6.436, 5.483, 14.447], [-5.013, 3.573, 14.695], [-8.74, 1.813, 14.77], [-1.592, 5.693, 14.797], [-11.422, 2.235, 15.68], [-6.115, 1.337, 15.987], [-2.664, 0.139, 15.954], [-11.169, 5.578, 16.009], [-2.599, 3.408, 16.04], [-7.804, 4.106, 16.298], [-1.739, 6.035, 17.288], [-8.879, 1.851, 17.282], [-5.22, 3.955, 17.235], [-12.583, 3.894, 17.775], [-9.026, 5.996, 17.922], [-3.976, 1.815, 17.931], [-1.468, 1.628, 19.177], [-10.036, 3.694, 19.045], [-6.491, 5.687, 19.225], [-10.276, 0.323, 19.14], [-6.693, 2.405, 19.134], [-3.191, 4.426, 19.208], [-12.794, 4.132, 20.28], [-7.682, 0.092, 20.373], [-4.166, 2.075, 20.528], [-11.438, 2.24, 20.906], [-8.006, 4.144, 21.015], [-2.805, 0.027, 21.187]]}, "structure_relaxed_in_r2scan": {"lattice_angstrom": [[-1.519, 6.128, 0.0], [-12.153, 0.0, 0.0], [-0.479, 0.767, 38.074]], "species": ["Sc", "Sc", "Sc", "Sc", "Sc", "Sc", "Ga", "Ga", "Ga", "Ga", "Ga", "Ga", "O", "Sc", "O", "Sc", "Sc", "Sc", "Sc", "Sc", "O", "O", "O", "O", "O", "O", "O", "O", "O", "Ga", "Ga", "Ga", "Ga", "O", "O", "O", "Ga", "Ga", "Ga", "Ga", "O", "O", "O", "O", "O", "O", "O", "O", "Ga", "Ga", "Ga", "Ga", "O", "O", "O", "O", "Ga", "Ga", "Ga", "Ga", "O", "O", "O", "O", "O", "O", "O", "O", "Ga", "Ga", "Ga", "Ga", "O", "O", "O", "O", "Ga", "Ga", "Ga", "Ga", "O", "O", "O", "O", "O", "O", "O", "O", "Ga", "Ga", "Ga", "Ga", "O", "O", "O", "O", "Ga", "Ga", "Ga", "Ga", "O", "O", "O", "O", "O", "O", "O", "O", "Ga", "Ga", "Ga", "Ga", "O", "O", "O", "O", "Ga", "Ga", "Ga", "Ga", "O", "O", "O", "O", "O", "O", "O", "O", "Ga", "Ga", "Ga", "Ga", "O", "O", "O", "O", "Ga", "Ga", "Ga", "Ga", "O", "O", "O", "O", "O", "O", "O", "O", "Ga", "Ga", "Ga", "Ga", "O", "O", "O", "O", "Ga", "Ga", "Ga", "Ga", "O", "O", "O", "O", "O", "O", "O", "O", "Ga", "Ga", "Ga", "Ga", "O", "O", "Ga", "O", "Ga", "O", "Ga", "Ga", "O", "O", "O", "O", "O", "O", "O", "O", "Sc", "Sc", "Sc", "Sc", "Sc", "O", "Sc", "O", "Ga", "Ga", "Ga", "Ga", "Ga", "Ga", "Sc", "Sc", "Sc", "Sc", "Sc", "Sc", "Ga", "Ga", "Ga", "Ga", "Ga", "Ga", "Sc", "Sc", "Sc", "Sc", "Sc", "Sc", "Ga", "Ga", "Ga", "Ga", "Ga", "Ga"], "cartesian_positions_angstrom": [[-8.37, 0.966, -16.138], [-13.013, 5.284, -16.221], [-5.022, 2.977, -15.992], [-10.18, 3.967, -16.078], [-1.357, 1.745, -15.609], [-6.942, 5.726, -15.507], [-10.712, 1.711, -14.709], [-8.084, 3.115, -14.538], [-4.425, 5.576, -14.526], [-2.678, 3.977, -14.996], [-11.32, 5.696, -14.089], [-6.117, 1.764, -13.892], [-7.529, 5.987, -13.428], [-12.236, 3.381, -13.076], [-1.323, 1.722, -13.296], [-9.129, 5.026, -12.596], [-6.045, 4.919, -12.398], [-2.199, 6.007, -12.614], [-3.251, 2.547, -12.852], [-9.44, 1.516, -12.12], [-10.51, 3.414, -11.877], [-1.677, 4.003, -11.898], [-4.542, 3.735, -11.752], [-7.671, 3.949, -11.632], [-7.781, 0.17, -10.865], [-10.655, 0.369, -10.771], [-4.54, 0.051, -10.763], [-1.472, 0.12, -10.748], [-3.025, 2.28, -10.021], [-1.593, 3.435, -10.147], [-10.686, 3.308, -10.044], [-4.581, 3.251, -10.013], [-7.591, 3.286, -9.964], [-9.133, 2.301, -9.887], [-12.254, 2.41, -9.87], [-6.104, 2.255, -9.798], [-6.126, 0.36, -9.72], [-3.019, 0.38, -9.618], [-12.174, 0.494, -9.554], [-9.17, 0.39, -9.47], [-7.638, 4.719, -8.803], [-10.674, 4.675, -8.825], [-4.56, 4.658, -8.81], [-1.523, 4.724, -8.827], [-4.531, 0.611, -8.137], [-7.65, 0.604, -8.132], [-10.657, 0.625, -8.095], [-1.53, 0.616, -8.126], [-6.074, 4.912, -7.404], [-9.114, 4.89, -7.386], [-3.05, 4.88, -7.417], [-12.187, 4.86, -7.4], [-3.049, 2.95, -7.157], [-9.117, 2.958, -7.134], [-6.09, 2.967, -7.111], [-12.164, 2.948, -7.102], [-4.569, 1.943, -6.832], [-7.596, 1.946, -6.818], [-1.538, 1.948, -6.821], [-10.639, 1.967, -6.793], [-1.535, 5.216, -6.254], [-10.65, 5.205, -6.26], [-7.6, 5.242, -6.247], [-4.556, 5.224, -6.25], [-10.632, 1.497, -5.026], [-7.6, 1.499, -5.037], [-4.559, 1.51, -5.04], [-1.522, 1.506, -5.036], [-1.519, 4.751, -4.484], [-10.634, 4.751, -4.484], [-7.596, 4.751, -4.484], [-4.557, 4.751, -4.484], [-12.153, 3.757, -4.196], [-9.115, 3.757, -4.196], [-6.076, 3.757, -4.196], [-3.038, 3.757, -4.196], [-12.153, 1.848, -3.866], [-9.115, 1.848, -3.866], [-6.076, 1.848, -3.866], [-3.038, 1.848, -3.866], [-1.519, 6.085, -3.178], [-10.634, 6.085, -3.178], [-7.596, 6.085, -3.178], [-4.557, 6.085, -3.178], [-10.634, 2.013, -2.462], [-7.596, 2.013, -2.462], [-4.557, 2.013, -2.462], [-1.519, 2.013, -2.462], [-10.634, 0.123, -1.775], [-7.596, 0.123, -1.775], [-4.557, 0.123, -1.775], [-1.519, 0.123, -1.775], [-12.153, 4.341, -1.445], [-9.115, 4.341, -1.445], [-6.076, 4.341, -1.445], [-3.038, 4.341, -1.445], [-10.634, 3.348, -1.156], [-7.596, 3.348, -1.156], [-4.557, 3.348, -1.156], [-1.519, 3.348, -1.156], [-12.153, 0.476, -0.616], [-9.115, 0.476, -0.616], [-6.076, 0.476, -0.616], [-3.038, 0.476, -0.616], [-10.634, 2.88, 0.616], [-7.596, 2.88, 0.616], [-4.557, 2.88, 0.616], [-1.519, 2.88, 0.616], [-12.153, 0.008, 1.156], [-9.115, 0.008, 1.156], [-6.076, 0.008, 1.156], [-3.038, 0.008, 1.156], [-12.153, 5.143, 1.445], [-9.115, 5.143, 1.445], [-6.076, 5.143, 1.445], [-3.038, 5.143, 1.445], [-12.153, 3.233, 1.775], [-9.115, 3.233, 1.775], [-6.076, 3.233, 1.775], [-3.038, 3.233, 1.775], [-12.153, 1.343, 2.462], [-9.115, 1.343, 2.462], [-6.076, 1.343, 2.462], [-3.038, 1.343, 2.462], [-10.634, 3.399, 3.178], [-7.596, 3.399, 3.178], [-4.557, 3.399, 3.178], [-1.519, 3.399, 3.178], [-10.634, 1.509, 3.866], [-7.596, 1.509, 3.866], [-4.557, 1.509, 3.866], [-1.519, 1.509, 3.866], [-12.153, 5.727, 4.196], [-9.115, 5.727, 4.196], [-6.076, 5.727, 4.196], [-3.038, 5.727, 4.196], [-10.634, 4.734, 4.484], [-7.596, 4.734, 4.484], [-4.557, 4.734, 4.484], [-1.519, 4.734, 4.484], [-12.153, 1.845, 5.039], [-9.128, 1.853, 5.027], [-6.076, 1.851, 5.019], [-3.041, 1.852, 5.045], [-10.648, 4.276, 6.254], [-7.621, 4.241, 6.229], [-4.571, 4.26, 6.248], [-1.545, 4.259, 6.266], [-9.147, 1.382, 6.799], [-6.089, 1.392, 6.796], [-12.173, 1.405, 6.831], [-3.055, 1.429, 6.844], [-7.618, 0.402, 7.062], [-1.54, 0.406, 7.124], [-10.662, 0.382, 7.164], [-4.57, 0.401, 7.138], [-12.18, 4.576, 7.414], [-6.114, 4.593, 7.38], [-9.128, 4.62, 7.394], [-3.066, 4.592, 7.426], [-6.108, 2.736, 8.068], [-12.121, 2.756, 8.106], [-9.157, 2.715, 8.113], [-3.124, 2.741, 8.189], [-7.658, 4.774, 8.74], [-10.64, 4.806, 8.826], [-4.585, 4.828, 8.786], [-1.606, 4.756, 8.883], [-7.673, 2.872, 9.511], [-1.624, 3.019, 9.846], [-10.691, 2.943, 9.509], [-4.682, 2.98, 9.56], [-7.585, 0.955, 9.814], [-1.555, 1.111, 9.848], [-3.086, 0.093, 9.966], [-10.739, 1.03, 9.984], [-9.152, 0.055, 10.044], [-4.649, 1.069, 10.0], [-7.612, 6.045, 10.093], [-1.623, 6.151, 10.114], [-6.206, 3.364, 10.595], [-12.112, 3.33, 10.774], [-9.186, 2.9, 10.806], [-3.269, 3.196, 10.962], [-7.766, 5.173, 11.662], [-1.56, 5.43, 11.785], [-4.671, 5.938, 11.76], [-10.801, 5.995, 11.883], [-10.258, 1.776, 12.288], [-7.12, 3.389, 12.479], [-4.104, 1.576, 12.404], [-12.066, 4.398, 12.62], [-3.304, 4.826, 12.656], [-6.112, 1.589, 12.519], [-7.39, 0.073, 12.903], [-11.821, 2.451, 13.389], [-1.507, 1.786, 13.874], [-9.644, 4.017, 14.24], [-6.216, 5.705, 14.43], [-4.969, 3.632, 14.596], [-8.626, 1.829, 14.646], [-1.514, 5.697, 14.715], [-11.391, 2.194, 15.554], [-6.044, 1.401, 15.93], [-2.494, 0.162, 15.881], [-11.112, 5.579, 15.904], [-2.54, 3.405, 15.908], [-7.67, 4.171, 16.084], [-1.6, 6.009, 17.223], [-8.744, 1.884, 17.16], [-5.128, 3.97, 17.164], [-12.502, 3.856, 17.655], [-8.952, 5.97, 17.803], [-3.908, 1.828, 17.843], [-1.402, 1.608, 19.06], [-9.964, 3.672, 18.915], [-6.428, 5.669, 19.084], [-10.15, 0.318, 19.016], [-6.586, 2.392, 19.072], [-3.104, 4.397, 19.108], [-12.707, 4.103, 20.147], [-7.584, 0.061, 20.257], [-4.055, 2.041, 20.427], [-11.364, 2.22, 20.827], [-7.955, 4.109, 20.932], [-2.708, -0.005, 21.067]]}}, {"contact_face": "(021)", "contact_strains_percent": [1.9, -5.8], "area_angstrom2": 74.5, "formula": "Ga88O106Sc31", "electron_barrier_eV": -0.14, "hole_barrier_eV": 4.33, "interface_energy_J_per_m2": -1.83, "rough_electron_barriers_at_the_semiconductors_upper_and_lower_faces_from_the_field_in_its_middle_eV": [-0.07, -0.21], "k_mesh": [4, 2, 1], "largest_force_eV_per_angstrom": 0.055, "relaxation_settled": true, "thickest_mixed_layer_angstrom": 1.3, "contact_atoms": 55, "contact_atoms_over_3.6_angstrom_from_the_semiconductors": 31, "structure_from_the_learned_potential": {"lattice_angstrom": [[-1.519, 6.128, 0.0], [-12.153, 0.0, 0.0], [1.856, 2.709, 38.746]], "species": ["Sc", "Sc", "Sc", "Sc", "Sc", "Sc", "Ga", "Ga", "Ga", "Ga", "Ga", "Ga", "O", "Sc", "Sc", "Sc", "Sc", "Sc", "Sc", "O", "Sc", "O", "O", "O", "O", "O", "O", "O", "Ga", "O", "O", "Ga", "Ga", "Ga", "O", "O", "Ga", "Ga", "Ga", "Ga", "O", "O", "O", "O", "O", "O", "O", "O", "Ga", "Ga", "Ga", "Ga", "O", "O", "O", "O", "Ga", "Ga", "Ga", "Ga", "O", "O", "O", "O", "O", "O", "O", "O", "Ga", "Ga", "Ga", "Ga", "O", "O", "O", "O", "Ga", "Ga", "Ga", "Ga", "O", "O", "O", "O", "O", "O", "O", "O", "Ga", "Ga", "Ga", "Ga", "O", "O", "O", "O", "Ga", "Ga", "Ga", "Ga", "O", "O", "O", "O", "O", "O", "O", "O", "Ga", "Ga", "Ga", "Ga", "O", "O", "O", "O", "Ga", "Ga", "Ga", "Ga", "O", "O", "O", "O", "O", "O", "O", "O", "Ga", "Ga", "Ga", "Ga", "O", "O", "O", "O", "Ga", "Ga", "Ga", "Ga", "O", "O", "O", "O", "O", "O", "O", "O", "Ga", "Ga", "Ga", "Ga", "O", "O", "O", "O", "Ga", "Ga", "Ga", "Ga", "O", "O", "O", "O", "O", "O", "O", "O", "Ga", "Ga", "Ga", "Ga", "O", "Ga", "O", "Ga", "O", "O", "Ga", "Ga", "O", "O", "O", "O", "O", "O", "O", "O", "Sc", "Sc", "Sc", "Sc", "O", "Sc", "Sc", "Ga", "Ga", "Ga", "Ga", "Ga", "Ga", "Sc", "Sc", "Sc", "Sc", "Sc", "Sc", "Ga", "Ga", "Ga", "Ga", "Ga", "Ga", "Sc", "Sc", "Sc", "Sc", "Sc", "Sc", "Ga", "Ga", "Ga", "Ga", "Ga", "Ga"], "cartesian_positions_angstrom": [[-6.093, 5.633, -16.475], [-9.51, 3.659, -16.424], [-4.346, 2.861, -16.445], [-13.016, 4.975, -16.208], [-7.905, 0.936, -16.241], [-1.219, 1.552, -15.733], [-6.824, 3.24, -14.964], [-3.416, 4.935, -14.862], [-10.813, 5.173, -14.679], [-10.477, 1.307, -14.601], [-4.994, 1.215, -14.415], [-8.202, 5.514, -14.296], [-1.4, 1.75, -13.488], [-12.147, 3.245, -13.21], [-3.121, 2.858, -13.133], [-8.956, 3.237, -13.138], [-0.599, -0.026, -12.695], [-6.025, 4.935, -12.585], [-10.592, 5.953, -12.085], [-1.585, 4.041, -12.041], [-6.131, 1.643, -12.022], [-4.738, 3.42, -11.897], [-10.567, 3.893, -11.846], [-7.394, 3.434, -11.789], [-4.7, 0.115, -10.919], [-1.47, 0.066, -10.848], [-7.578, 0.324, -10.801], [-10.552, 0.122, -10.769], [-1.502, 3.437, -10.263], [-12.181, 2.334, -10.108], [-2.962, 2.302, -10.107], [-10.66, 3.338, -10.067], [-4.49, 3.29, -10.05], [-7.601, 3.257, -9.96], [-6.028, 2.254, -9.855], [-9.158, 2.338, -9.83], [-3.0, 0.406, -9.698], [-12.153, 0.434, -9.584], [-6.07, 0.353, -9.445], [-9.14, 0.486, -9.359], [-4.576, 4.709, -8.924], [-1.496, 4.689, -8.909], [-10.61, 4.707, -8.835], [-7.611, 4.667, -8.82], [-1.514, 0.61, -8.21], [-4.529, 0.601, -8.197], [-10.669, 0.626, -8.132], [-7.587, 0.618, -8.113], [-3.027, 4.875, -7.439], [-12.172, 4.841, -7.411], [-6.053, 4.87, -7.386], [-9.128, 4.839, -7.354], [-3.05, 2.935, -7.284], [-12.154, 2.923, -7.246], [-6.069, 2.94, -7.206], [-9.113, 2.925, -7.151], [-1.533, 1.945, -6.857], [-4.545, 1.943, -6.829], [-10.652, 1.956, -6.784], [-7.58, 1.966, -6.77], [-1.527, 5.188, -6.295], [-10.654, 5.205, -6.28], [-7.586, 5.212, -6.281], [-4.537, 5.202, -6.295], [-10.638, 1.474, -5.051], [-7.592, 1.465, -5.046], [-4.556, 1.487, -5.078], [-1.524, 1.506, -5.092], [-1.519, 4.751, -4.484], [-10.634, 4.751, -4.484], [-7.596, 4.751, -4.484], [-4.557, 4.751, -4.484], [-12.153, 3.757, -4.196], [-9.115, 3.757, -4.196], [-6.076, 3.757, -4.196], [-3.038, 3.757, -4.196], [-12.153, 1.848, -3.866], [-9.115, 1.848, -3.866], [-6.076, 1.848, -3.866], [-3.038, 1.848, -3.866], [-1.519, 6.085, -3.178], [-10.634, 6.085, -3.178], [-7.596, 6.085, -3.178], [-4.557, 6.085, -3.178], [-10.634, 2.013, -2.462], [-7.596, 2.013, -2.462], [-4.557, 2.013, -2.462], [-1.519, 2.013, -2.462], [-10.634, 0.123, -1.775], [-7.596, 0.123, -1.775], [-4.557, 0.123, -1.775], [-1.519, 0.123, -1.775], [-12.153, 4.341, -1.445], [-9.115, 4.341, -1.445], [-6.076, 4.341, -1.445], [-3.038, 4.341, -1.445], [-10.634, 3.348, -1.156], [-7.596, 3.348, -1.156], [-4.557, 3.348, -1.156], [-1.519, 3.348, -1.156], [-12.153, 0.476, -0.616], [-9.115, 0.476, -0.616], [-6.076, 0.476, -0.616], [-3.038, 0.476, -0.616], [-10.634, 2.88, 0.616], [-7.596, 2.88, 0.616], [-4.557, 2.88, 0.616], [-1.519, 2.88, 0.616], [-12.153, 0.008, 1.156], [-9.115, 0.008, 1.156], [-6.076, 0.008, 1.156], [-3.038, 0.008, 1.156], [-12.153, 5.143, 1.445], [-9.115, 5.143, 1.445], [-6.076, 5.143, 1.445], [-3.038, 5.143, 1.445], [-12.153, 3.233, 1.775], [-9.115, 3.233, 1.775], [-6.076, 3.233, 1.775], [-3.038, 3.233, 1.775], [-12.153, 1.343, 2.462], [-9.115, 1.343, 2.462], [-6.076, 1.343, 2.462], [-3.038, 1.343, 2.462], [-10.634, 3.399, 3.178], [-7.596, 3.399, 3.178], [-4.557, 3.399, 3.178], [-1.519, 3.399, 3.178], [-10.634, 1.509, 3.866], [-7.596, 1.509, 3.866], [-4.557, 1.509, 3.866], [-1.519, 1.509, 3.866], [-12.153, 5.727, 4.196], [-9.115, 5.727, 4.196], [-6.076, 5.727, 4.196], [-3.038, 5.727, 4.196], [-10.634, 4.734, 4.484], [-7.596, 4.734, 4.484], [-4.557, 4.734, 4.484], [-1.519, 4.734, 4.484], [-12.147, 1.865, 5.055], [-9.11, 1.863, 5.076], [-6.081, 1.869, 5.075], [-3.043, 1.88, 5.048], [-10.621, 4.266, 6.267], [-7.586, 4.288, 6.296], [-4.575, 4.291, 6.289], [-1.523, 4.274, 6.271], [-3.041, 1.416, 6.793], [-12.141, 1.376, 6.798], [-9.105, 1.412, 6.832], [-6.092, 1.44, 6.837], [-1.527, 0.422, 7.153], [-4.57, 0.464, 7.24], [-10.616, 0.414, 7.239], [-7.591, 0.431, 7.259], [-12.16, 4.6, 7.371], [-3.034, 4.646, 7.393], [-9.102, 4.615, 7.392], [-6.083, 4.67, 7.419], [-3.047, 2.757, 8.115], [-12.14, 2.713, 8.116], [-6.107, 2.772, 8.206], [-9.093, 2.73, 8.202], [-10.608, 4.733, 8.758], [-4.573, 4.854, 8.832], [-1.5, 4.81, 8.839], [-7.625, 4.855, 8.921], [-4.572, 2.991, 9.48], [-1.517, 2.917, 9.504], [-10.639, 2.892, 9.503], [-7.576, 3.03, 9.667], [-1.473, 1.0, 9.9], [-10.618, 5.991, 9.998], [-4.579, 1.104, 10.082], [-3.03, 0.053, 10.086], [-10.57, 1.014, 10.121], [-7.674, 1.09, 10.155], [-1.496, 6.093, 10.176], [-6.111, 0.079, 10.199], [-12.131, 3.288, 10.647], [-3.073, 3.221, 10.673], [-5.966, 3.368, 10.835], [-9.165, 3.234, 10.874], [-10.689, 5.617, 11.829], [-7.629, 5.46, 11.873], [-1.531, 5.457, 11.909], [-4.678, 6.083, 11.98], [-9.248, 1.546, 12.058], [-3.567, 2.109, 12.234], [-12.674, 3.747, 12.49], [-6.002, 4.491, 12.529], [-1.635, 2.083, 12.698], [-9.234, 4.594, 12.759], [-1.347, 0.157, 13.128], [-7.717, 2.484, 14.185], [-10.457, 2.373, 14.294], [-3.952, 4.091, 14.394], [-6.484, 0.256, 14.813], [-11.542, 4.514, 15.018], [-2.633, 2.163, 15.13], [-5.302, 5.966, 16.09], [-5.544, 2.647, 16.098], [-9.094, 0.758, 16.185], [-1.985, 4.764, 16.264], [-8.896, 4.078, 16.268], [-12.331, 1.999, 16.449], [-11.382, 4.317, 17.542], [-2.818, 2.162, 17.617], [-6.348, 0.217, 17.437], [-11.134, 0.201, 18.188], [-4.162, 4.278, 18.043], [-7.661, 2.281, 18.093], [-10.184, 2.522, 19.427], [-1.538, 0.432, 19.354], [-6.724, 4.563, 19.37], [-1.359, 3.775, 19.398], [-4.983, 1.733, 19.376], [-9.916, 5.867, 19.409], [-12.448, 6.058, 20.696], [-3.953, 4.008, 20.522], [-7.521, 2.072, 20.652], [-12.275, 2.051, 21.358], [-5.171, 6.044, 21.205], [-8.898, 4.099, 21.466]]}, "structure_relaxed_in_r2scan": {"lattice_angstrom": [[-1.519, 6.128, 0.0], [-12.153, 0.0, 0.0], [2.062, 2.747, 38.66]], "species": ["Sc", "Sc", "Sc", "Sc", "Sc", "Sc", "Ga", "Ga", "Ga", "Ga", "Ga", "Ga", "O", "Sc", "Sc", "Sc", "Sc", "Sc", "Sc", "O", "Sc", "O", "O", "O", "O", "O", "O", "O", "Ga", "O", "O", "Ga", "Ga", "Ga", "O", "O", "Ga", "Ga", "Ga", "Ga", "O", "O", "O", "O", "O", "O", "O", "O", "Ga", "Ga", "Ga", "Ga", "O", "O", "O", "O", "Ga", "Ga", "Ga", "Ga", "O", "O", "O", "O", "O", "O", "O", "O", "Ga", "Ga", "Ga", "Ga", "O", "O", "O", "O", "Ga", "Ga", "Ga", "Ga", "O", "O", "O", "O", "O", "O", "O", "O", "Ga", "Ga", "Ga", "Ga", "O", "O", "O", "O", "Ga", "Ga", "Ga", "Ga", "O", "O", "O", "O", "O", "O", "O", "O", "Ga", "Ga", "Ga", "Ga", "O", "O", "O", "O", "Ga", "Ga", "Ga", "Ga", "O", "O", "O", "O", "O", "O", "O", "O", "Ga", "Ga", "Ga", "Ga", "O", "O", "O", "O", "Ga", "Ga", "Ga", "Ga", "O", "O", "O", "O", "O", "O", "O", "O", "Ga", "Ga", "Ga", "Ga", "O", "O", "O", "O", "Ga", "Ga", "Ga", "Ga", "O", "O", "O", "O", "O", "O", "O", "O", "Ga", "Ga", "Ga", "Ga", "O", "Ga", "O", "Ga", "O", "O", "Ga", "Ga", "O", "O", "O", "O", "O", "O", "O", "O", "Sc", "Sc", "Sc", "Sc", "O", "Sc", "Sc", "Ga", "Ga", "Ga", "Ga", "Ga", "Ga", "Sc", "Sc", "Sc", "Sc", "Sc", "Sc", "Ga", "Ga", "Ga", "Ga", "Ga", "Ga", "Sc", "Sc", "Sc", "Sc", "Sc", "Sc", "Ga", "Ga", "Ga", "Ga", "Ga", "Ga"], "cartesian_positions_angstrom": [[-6.276, 5.62, -16.513], [-9.665, 3.669, -16.327], [-4.561, 2.823, -16.328], [-13.316, 4.977, -16.124], [-8.107, 0.921, -16.123], [-1.374, 1.611, -15.648], [-6.998, 3.317, -14.949], [-3.821, 5.131, -14.805], [-11.086, 5.124, -14.638], [-10.574, 1.322, -14.558], [-4.401, 0.952, -14.309], [-8.178, 5.673, -14.237], [-1.422, 1.83, -13.481], [-12.133, 3.246, -13.074], [-3.101, 3.017, -13.143], [-8.962, 3.264, -13.096], [-0.638, 0.018, -12.775], [-6.015, 4.894, -12.606], [-10.555, 6.016, -12.168], [-1.606, 4.074, -11.99], [-6.069, 1.622, -12.154], [-4.704, 3.412, -11.878], [-10.513, 3.936, -11.798], [-7.378, 3.397, -11.798], [-4.649, 0.066, -10.855], [-1.434, 0.112, -10.837], [-7.58, 0.306, -10.737], [-10.501, 0.136, -10.727], [-1.505, 3.43, -10.24], [-12.154, 2.363, -10.107], [-2.955, 2.304, -10.014], [-10.62, 3.356, -10.056], [-4.493, 3.275, -10.049], [-7.562, 3.243, -9.984], [-6.008, 2.233, -9.86], [-9.128, 2.355, -9.768], [-2.986, 0.39, -9.755], [-12.114, 0.44, -9.627], [-6.052, 0.332, -9.485], [-9.104, 0.477, -9.396], [-4.541, 4.701, -8.903], [-1.485, 4.69, -8.881], [-10.602, 4.696, -8.785], [-7.592, 4.645, -8.802], [-1.488, 0.608, -8.188], [-4.54, 0.589, -8.155], [-10.642, 0.625, -8.109], [-7.575, 0.603, -8.075], [-3.016, 4.886, -7.454], [-12.161, 4.855, -7.418], [-6.046, 4.878, -7.398], [-9.119, 4.845, -7.361], [-3.039, 2.945, -7.2], [-12.149, 2.933, -7.183], [-6.058, 2.947, -7.152], [-9.104, 2.937, -7.072], [-1.523, 1.935, -6.861], [-4.539, 1.933, -6.833], [-10.64, 1.952, -6.791], [-7.573, 1.959, -6.778], [-1.518, 5.193, -6.275], [-10.647, 5.213, -6.253], [-7.579, 5.209, -6.259], [-4.531, 5.205, -6.277], [-10.637, 1.492, -5.025], [-7.589, 1.486, -5.02], [-4.555, 1.501, -5.048], [-1.52, 1.516, -5.061], [-1.519, 4.751, -4.484], [-10.634, 4.751, -4.484], [-7.596, 4.751, -4.484], [-4.557, 4.751, -4.484], [-12.153, 3.757, -4.196], [-9.115, 3.757, -4.196], [-6.076, 3.757, -4.196], [-3.038, 3.757, -4.196], [-12.153, 1.848, -3.866], [-9.115, 1.848, -3.866], [-6.076, 1.848, -3.866], [-3.038, 1.848, -3.866], [-1.519, 6.085, -3.178], [-10.634, 6.085, -3.178], [-7.596, 6.085, -3.178], [-4.557, 6.085, -3.178], [-10.634, 2.013, -2.462], [-7.596, 2.013, -2.462], [-4.557, 2.013, -2.462], [-1.519, 2.013, -2.462], [-10.634, 0.123, -1.775], [-7.596, 0.123, -1.775], [-4.557, 0.123, -1.775], [-1.519, 0.123, -1.775], [-12.153, 4.341, -1.445], [-9.115, 4.341, -1.445], [-6.076, 4.341, -1.445], [-3.038, 4.341, -1.445], [-10.634, 3.348, -1.156], [-7.596, 3.348, -1.156], [-4.557, 3.348, -1.156], [-1.519, 3.348, -1.156], [-12.153, 0.476, -0.616], [-9.115, 0.476, -0.616], [-6.076, 0.476, -0.616], [-3.038, 0.476, -0.616], [-10.634, 2.88, 0.616], [-7.596, 2.88, 0.616], [-4.557, 2.88, 0.616], [-1.519, 2.88, 0.616], [-12.153, 0.008, 1.156], [-9.115, 0.008, 1.156], [-6.076, 0.008, 1.156], [-3.038, 0.008, 1.156], [-12.153, 5.143, 1.445], [-9.115, 5.143, 1.445], [-6.076, 5.143, 1.445], [-3.038, 5.143, 1.445], [-12.153, 3.233, 1.775], [-9.115, 3.233, 1.775], [-6.076, 3.233, 1.775], [-3.038, 3.233, 1.775], [-12.153, 1.343, 2.462], [-9.115, 1.343, 2.462], [-6.076, 1.343, 2.462], [-3.038, 1.343, 2.462], [-10.634, 3.399, 3.178], [-7.596, 3.399, 3.178], [-4.557, 3.399, 3.178], [-1.519, 3.399, 3.178], [-10.634, 1.509, 3.866], [-7.596, 1.509, 3.866], [-4.557, 1.509, 3.866], [-1.519, 1.509, 3.866], [-12.153, 5.727, 4.196], [-9.115, 5.727, 4.196], [-6.076, 5.727, 4.196], [-3.038, 5.727, 4.196], [-10.634, 4.734, 4.484], [-7.596, 4.734, 4.484], [-4.557, 4.734, 4.484], [-1.519, 4.734, 4.484], [-12.149, 1.852, 5.03], [-9.113, 1.85, 5.047], [-6.082, 1.858, 5.044], [-3.044, 1.867, 5.021], [-10.627, 4.267, 6.249], [-7.594, 4.281, 6.27], [-4.579, 4.288, 6.266], [-1.527, 4.27, 6.25], [-3.045, 1.422, 6.796], [-12.152, 1.384, 6.804], [-9.117, 1.417, 6.834], [-6.095, 1.443, 6.835], [-1.533, 0.412, 7.073], [-4.575, 0.449, 7.151], [-10.627, 0.406, 7.163], [-7.598, 0.428, 7.178], [-12.168, 4.592, 7.39], [-3.04, 4.639, 7.412], [-9.108, 4.609, 7.408], [-6.091, 4.66, 7.426], [-3.057, 2.761, 8.088], [-12.148, 2.723, 8.092], [-6.107, 2.778, 8.163], [-9.118, 2.737, 8.168], [-10.617, 4.756, 8.747], [-4.579, 4.863, 8.809], [-1.521, 4.814, 8.81], [-7.641, 4.852, 8.87], [-4.599, 2.989, 9.503], [-1.536, 2.919, 9.545], [-10.653, 2.9, 9.537], [-7.586, 3.04, 9.694], [-1.491, 0.99, 9.825], [-10.645, 6.003, 10.016], [-4.612, 1.084, 9.99], [-3.052, 0.064, 10.088], [-10.6, 1.009, 10.065], [-7.684, 1.089, 10.091], [-1.517, 6.096, 10.178], [-6.132, 0.073, 10.186], [-12.153, 3.324, 10.62], [-3.098, 3.198, 10.648], [-6.006, 3.395, 10.78], [-9.177, 3.226, 10.836], [-10.674, 5.635, 11.822], [-7.662, 5.433, 11.825], [-1.549, 5.442, 11.88], [-4.697, 6.065, 11.949], [-9.174, 1.564, 12.094], [-3.524, 2.116, 12.303], [-12.669, 3.754, 12.535], [-6.032, 4.508, 12.564], [-1.571, 2.061, 12.562], [-9.248, 4.612, 12.821], [-1.352, 0.15, 13.133], [-7.598, 2.494, 14.164], [-10.445, 2.33, 14.28], [-3.923, 4.044, 14.354], [-6.374, 0.178, 14.795], [-11.534, 4.441, 15.033], [-2.614, 2.052, 15.082], [-5.294, 5.893, 16.094], [-5.477, 2.592, 16.102], [-9.009, 0.693, 16.103], [-1.936, 4.678, 16.219], [-8.872, 3.987, 16.256], [-12.325, 1.943, 16.43], [-11.374, 4.269, 17.539], [-2.841, 2.09, 17.558], [-6.338, 0.133, 17.428], [-11.096, 0.189, 18.144], [-4.112, 4.25, 18.021], [-7.614, 2.236, 18.064], [-10.112, 2.515, 19.416], [-1.495, 0.415, 19.313], [-6.709, 4.525, 19.351], [-1.39, 3.752, 19.332], [-4.989, 1.714, 19.339], [-9.931, 5.85, 19.383], [-12.494, 6.047, 20.679], [-3.977, 4.02, 20.506], [-7.528, 2.028, 20.662], [-12.249, 2.079, 21.274], [-5.148, 6.062, 21.156], [-8.831, 4.123, 21.389]]}}], "notes_on_the_results": {"notes": ["in cells 1, 2 and 3 one or more of the contact's atoms have at least four O neighbours, as in their oxide, which the mixed layer's thickness can miss; the barrier is that of this reacted interface", "at electron barriers under 0.31 eV the Fermi level is inside r²SCAN's own conduction band, whose electrons may hold the barrier up", "a negative interface energy may mean that the two crystals gain by reacting, or may come from where a free chemical potential was put in its range. The barrier is that of the arrangements found, and another search could give a different one", "the search could add or remove atoms at the chemical potentials given, as if from a reservoir, and the interface energy includes what that gained; had the two crystals been their only source, with pure elements left over, the same cells would give −0.92 J/m², or less if those elements reacted in turn", "the valence edge is the highest level on the k-mesh, without spin–orbit coupling, so the gap and the hole barrier may be a little over this method's converged values"]}, "run_times": ["structure search with the learned potential PET-MAD, 4 runs (225 to 234 atoms): 719 to 1,532 s each on 16 vCPUs (AMD EPYC, Intel Xeon).", "r²SCAN relaxation, 3 runs (225 to 226 atoms): 488 to 974 s each on 16 vCPUs (AMD EPYC, Intel Xeon).", "r²SCAN single point (226 atoms): 831 s on 16 vCPUs (AMD EPYC).", "r²SCAN single point, 2 runs (225 to 226 atoms): 177 to 182 s each on 16 vCPUs (AMD EPYC)."]}